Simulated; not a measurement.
{"formula": "Fe2Ni9Pd", "space_group": "P4/mmm", "property": "relaxed structure and formation energy", "method": {"name": "r²SCAN", "program": "dft", "known_error": "On magnetic metals in our tests, it missed measured formation enthalpies by 0.08 eV per atom and volumes by 2% on average. Its competing phases and elements may have used any of our builds. Put on one zero, their energies agreed within 0.13 meV per atom in nine of ten, but about one magnetic run in fifty ended in another state."}, "notes": ["A learned potential took the relaxation's first steps, and DFT finished it. No distortion of lower symmetry was looked for, except any that an order of spins or orbitals brings, so the crystal may be unstable against one.", "The hull is built from a list of measured and predicted phases of these elements, in the same method. Most of those were relaxed by a learned potential and then loosely by DFT, which in a few left the potential's cell as it was.", "In our tests the cohesive energies of 22 transition metals missed by 0.4 eV per atom on average, and a compound carries its elements' errors in proportion.", "The states at the Fermi level are averaged over about 0.1 eV.", "A label such as Ni1 counts that element's sites, in the structure's order.", "The formation energy is relative to ferromagnetic bcc Fe, ferromagnetic fcc Ni and fcc Pd (ferromagnetic in r²SCAN, unlike the real metal; the moments lower that metal by about 10 meV per Pd atom).", "Our list of phases has no other structure of this formula, so none was compared.", "r²SCAN puts the magnetic metals Cr, Fe and Co too low in energy beside many of their compounds, so one that has been made can seem unstable, most of all where that element is among its competing phases. In our tests, the formation energies of CoSb, Co₂P, Zr₂Co, HfCo₂, FeGe, FeSi and Cr₃Si lay about 0.1 to 0.2 eV per atom above measured ones, but those of Pt's alloys with Cr or Fe (CrPt₃, FePt, FePt₃ and Fe₃Pt) lay about as far below.", "r²SCAN can give a metal moments that are too large, or that the real one lacks, and can choose the wrong order."], "values": {"formation_energy_eV_per_atom": -0.071, "energy_above_hull_meV_per_atom": 24, "cohesive_energy_eV_per_atom": 4.68, "band_gap_eV": 0.0, "states_at_fermi_level_per_eV_per_atom": 0.69, "unenhanced_sommerfeld_coefficient_mJ_per_K2_per_mol_of_atoms": 1.64, "density_g_per_cm3": 9.28, "volume_Å3_per_atom": 11.13, "magnetic_order": "ferromagnetic", "kind_of_order_is_decided_in_this_method": true, "net_moment_μB_per_formula_unit": 12.99, "dimensions_of_bonding": 3, "is_polar": false, "nearest_neighbours_Å": {"Fe–Ni": 2.45, "Ni–Ni": 2.47, "Ni–Pd": 2.51}, "neighbours": {"Fe": "12 Ni (4 at 2.45, 4 at 2.49 and 4 at 2.51 Å) [cuboctahedron]", "Ni1": "4 Pd at 2.51 Å and 8 Ni at 2.57 Å [cuboctahedron]", "Ni2": "8 Ni (4 at 2.48 and 4 at 2.51 Å) and 4 Fe at 2.49 Å [cuboctahedron]", "Ni3": "8 Ni (4 at 2.47 and 4 at 2.48 Å) and 4 Fe at 2.51 Å [cuboctahedron]", "Ni4": "2 Fe at 2.45 Å, 8 Ni (2 at 2.47, 4 at 2.51 and 2 at 2.57 Å) and 2 Pd at 2.57 Å [cuboctahedron]", "Pd": "12 Ni (4 at 2.51 and 8 at 2.57 Å) [cuboctahedron]"}, "shortest_distances_of_other_pairs_Å": {"Fe–Fe": 3.5, "Fe–Pd": 3.55, "Pd–Pd": 3.55}, "lowest_mixture_of_other_formulas": [{"formula": "FeNi8", "space_group": "I4/mmm", "share_of_atoms": 0.525, "formation_energy_eV_per_atom": -0.06, "structure_is_from": "Alexandria"}, {"formula": "FeNi3", "space_group": "Pm-3m", "share_of_atoms": 0.35, "formation_energy_eV_per_atom": -0.13, "structure_is_from": "the Materials Project"}, {"formula": "FeNiPd4", "space_group": "Cmmm", "share_of_atoms": 0.125, "formation_energy_eV_per_atom": -0.137, "structure_is_by_analogy": true}], "energy_above_that_mixture_meV_per_atom": 24}, "structure": {"cell": {"a": 3.551, "c": 10.592}, "sites": [["Fe", "2g", 0, 0, 0.335], ["Ni", "1c", 0.5, 0.5, 0], ["Ni", "2e", 0, 0.5, 0.5], ["Ni", "2h", 0.5, 0.5, 0.3369], ["Ni", "4i", 0, 0.5, 0.1752], ["Pd", "1a", 0, 0, 0]], "relaxed_in": "r²SCAN", "before_relaxation": {"source": "a calculated one from the Alexandria database", "space_group": "P4/mmm", "cell": {"a": 3.583, "c": 10.714}, "sites": [["Fe", "2g", 0, 0, 0.335], ["Ni", "1c", 0.5, 0.5, 0], ["Ni", "2e", 0, 0.5, 0.5], ["Ni", "2h", 0.5, 0.5, 0.3375], ["Ni", "4i", 0, 0.5, 0.1757], ["Pd", "1a", 0, 0, 0]]}}, "run_times": {"relaxation_and_ground_state": ["The learned potential PET-OMat, first guess at the structure, which DFT may not use (12 atoms): 7 s on 4 vCPUs (AMD EPYC).", "r²SCAN single point, 7 runs (12 atoms): from 11 s (324 k-points, light settings) to 27 s (324 k-points, spin-polarised, light settings) on 4 vCPUs (AMD EPYC), summing to 2.4 min.", "r²SCAN single point, 13 runs (spin-polarised): from 14 s (12 atoms, 726 k-points) to 90 s (24 atoms, 392 k-points) on 16 vCPUs, summing to 8.4 min.", "r²SCAN relaxation, 2 runs (spin-polarised): 17 s (12 atoms, 288 k-points, 5 steps) and 35 s (24 atoms, 144 k-points, 4 steps) on 16 vCPUs (AMD EPYC).", "r²SCAN single point with band energies (12 atoms, 726 k-points, bands at 164 k-points, spin-polarised): 26 s on 16 vCPUs (AMD EPYC).", "Together these used 2.8 vCPU-hours."]}}